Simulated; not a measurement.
{"formula": "Sr6CaMg", "space_group": "I4/mmm", "property": "plasma frequency and Fermi velocity", "method": {"name": "r²SCAN", "program": "The DFT code and BoltzTraP2 26.3.1", "known_error": "In our tests on 28 metals, its plasma frequencies missed the measured ones by 13% in the median and were mostly too high, most of all in the magnets Fe and FeSn, at 1.7 and 2.6 times the measured."}, "notes": ["BoltzTraP2 interpolated the bands from 840 irreducible k-points. The sums over the Fermi surface are at 300 K, without spin–orbit coupling. The plasma frequency is Drude's, unscreened. All electrons are taken to have one mean free path λ, which isn't calculated. Correlations that make electrons heavier are left out.", "These are the figures of the magnetic order that is given, and can change much with that order."], "caution": "The crystal's structure or ground state is in some doubt; see the notes after the results.", "structure": {"cell": {"a": 6.121, "c": 21.336}, "sites": [["Sr", "4e", 0, 0, 0.2472], ["Sr", "8g", 0, 0.5, 0.1069], ["Ca", "2a", 0, 0, 0], ["Mg", "2b", 0, 0, 0.5]], "relaxed_in": "r²SCAN", "starting_structure": "a calculated one from the Alexandria database"}, "values": {"plasma_frequency_eV": 2.64, "rms_fermi_velocity_1e5_m_per_s": 3.83, "resistivity_times_mean_free_path_1e-16_ohm_m2": 30.0, "lowest_plasma_frequency_eV": 2.56, "highest_plasma_frequency_eV": 2.79, "resistivity_times_mean_free_path_along_best_axis_1e-16_ohm_m2": 27.2, "resistivity_times_mean_free_path_along_worst_axis_1e-16_ohm_m2": 31.6, "spin_polarisation_of_current_percent": 8}, "ground_state": {"method": "r²SCAN", "program": "dft", "energy_above_hull_meV_per_atom": 52, "magnetic_order": "ferromagnetic", "kind_of_order_is_decided_in_this_method": false}, "notes_on_the_results": {"notes": ["The plasma frequency is 2.56 eV in the ab plane and 2.79 along c, with a root mean square of 2.64.", "The resistivity times λ is 31.6 × 10⁻¹⁶ Ω m² in the ab plane and 27.2 along c, with a harmonic mean of 30.0.", "The mean plasma frequency is 1.95 eV for the majority spin and 1.79 eV for the minority spin, which add in squares. In these sums the two spins have 0.38 and 0.53 states per eV and atom, with root-mean-square velocities of 4.35 and 3.40 × 10⁵ m/s. With one relaxation time, the current's spin polarisation is 8%, in favour of the majority spin.", "The remaining notes are on the crystal's structure and ground state.", "The magnetic order is undecided, since a rougher run with opposed spins, which are slight within the atomic spheres, ended near or below parallel spins and wasn't followed up. DFT often gives a metal weak moments that the real one lacks, so this one's may not be real."]}, "run_times": {"this_property": ["r²SCAN single point with band energies, 9 runs (8 atoms, 243 k-points, spin-polarised): from 20 s (bands at 30 k-points) to 47 s (bands at 840 k-points) on 16 vCPUs (AMD EPYC), summing to 4.8 min.", "BoltzTraP2, band interpolation and Boltzmann transport, 5 runs (8 atoms, 15 bands): from 4 s (30 irreducible k-points) to 10 s (840 irreducible k-points) on 4 vCPUs, summing to 29 s.", "Together these used 79 vCPU-minutes."]}}